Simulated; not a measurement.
{"formula": "YBO3", "space_group": "Cmcm", "property": "band gap", "method": {"name": "HSE06, without phonons or spin–orbit coupling, but for the values that name the coupling", "program": "dft"}, "notes": ["Coordinates of k are in the reciprocal axes of the conventional cell."], "structure": {"cell": {"a": 11.341, "b": 6.538, "c": 8.821}, "sites": [["Y", "4a", 0, 0, 0], ["Y", "8e", 0.3295, 0, 0], ["B", "4c", 0, 0.4241, 0.25], ["B", "8g", 0.1204, 0.7861, 0.25], ["O", "4c", 0, 0.8818, 0.25], ["O", "8f", 0, 0.3155, 0.1066], ["O", "8g", 0.1085, 0.5568, 0.25], ["O", "16h", 0.1751, 0.1587, 0.6084]], "relaxed_in": "r²SCAN", "starting_structure": "a calculated one from the Materials Project"}, "values": {"band_gap_eV": 7.08, "gap_type": "indirect", "valence_top_at": "Γ", "conduction_bottom_at": "zone-boundary point k = (0.5, 0.5, 0)", "least_direct_gap_eV": 7.12, "least_direct_gap_at": "zone-boundary point k = (0.5, 0.5, 0)", "band_gap_with_spin_orbit_eV": 7.08}, "ground_state": {"method": "r²SCAN", "program": "dft", "energy_above_hull_meV_per_atom": 0, "band_gap_eV": 5.88, "magnetic_order": "none"}, "notes_on_the_results": {"notes": ["Spin–orbit coupling doesn't change the gap in r²SCAN on this structure, and so is taken not to change HSE06's."], "on_the_method": {"known_error": "In our tests on 19 crystals other than halides to which it gave over 6 eV, HSE06 missed the measured gap, mostly an edge of absorption, by 0.65 eV on average, and was usually too narrow."}}, "run_times": {"this_property": ["HSE06 single point with band energies (30 atoms, 3×3×3 k-mesh, bands at 1 k-point): 57 s on 16 vCPUs (Intel Xeon).", "r²SCAN+SOC single point with band energies (30 atoms, 36 k-points, with a search for the band edges): 7.2 min on 16 vCPUs (AMD EPYC).", "Together these used 2.2 vCPU-hours.", "Of these, the runs added for a study of the band edges with spin–orbit coupling used 1.9 vCPU-hours."]}}